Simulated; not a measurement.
{"material": "amorphous BeGeO₃ on GaN", "family": "amorphous insulators on GaN and silicon carbide", "design": {"channel": "GaN", "host": "Be", "guest": "Ge", "share": 0.5, "nitrogen": 0}, "what": "band alignment of amorphous BeGeO₃ on GaN(0001)", "method": "The line-up is the mean of 10 stacks in r²SCAN, and the insulator's edges are the median of 6 vibrating cells in dielectric-dependent PBE0. All were quenched with the learned potential PET-MAD. The channel's edges are HSE06's, with spin–orbit coupling. The code is our DFT code, but for the channel's lattice and spin–orbit shift and the permittivity, which are VASP's. The interfaces are abrupt, with no interlayer. A stack has a gap if r²SCAN gives it over 0.3 eV at its one k-point. The others are averaged in, and the barriers are unsound if they are the majority. The optical permittivity is from r²SCAN in VASP.", "check_against_measurements": {"summary": "Barriers for holes were compared with 18 photoemission values from three groups, mostly of simple oxides on GaN. A change of insulator within one group's values was 0.63 eV off, against 1.03 eV for predicting no change, but among the metal oxides alone it was hardly better than predicting no change. Barriers for electrons failed the same check (1.6 eV off, no better than no change), and oxynitrides, the interface's own dipole and the other properties are unchecked.", "properties": {"barrier for holes": {"bar": "missed, with an error in a change of 0.63 eV, where 0.5 was allowed and predicting no change gives 1.03", "least_change_taken_as_resolved": "0.65 eV"}}, "failed": {"barrier for electrons": "an error in a change of 1.63 eV, against a bar of 0.50 and 1.60 for predicting no change"}}, "known_limit": "Against 12 measured cases on GaN and SiC, ten of this method's conduction edges were within about 0.8 eV, as often high as low. MgO's was about 3 eV too low, and that of an oxide of Al and Ti 1.5 eV too high. So a change in the barrier for electrons between insulators was no better than predicting none.", "caveats": ["By our own rule, a cell is partly crystallised if its cations' strongest Bragg peak is over half a perfect crystal's. Glassy ones have 0.15 to 0.4 of it, and some lie between.", "The hybrid's gaps of these glasses can miss those of real films by about 2 eV either way. Silica's is 9.9 eV against a measured 8.9 (Afanas'ev and Stesmans, 2000), and MgO's barriers on GaN are 2.3 eV for holes and 0.1 for electrons, against a measured 1.2 and 2.8 (Supardan and colleagues, 2019)."], "percent_of_stacks_with_a_gap": 100.0, "channel_gap_ev": 3.154, "values": {"electron_barrier_ev": 1.847, "hole_barrier_ev": 1.837, "insulator_gap_ev": 6.838, "density_g_cm3": 3.302, "optical_permittivity": 2.609}, "standard_errors_of_sampling": {"electron_barrier_ev": 0.132, "hole_barrier_ev": 0.152, "insulator_gap_ev": 0.131, "density_g_cm3": 0.052, "optical_permittivity": 0.029}, "partly_crystallised_but_counted_with_the_rest": {"stacks": "0 of 10", "cells_of_the_glass": "0 of 6"}, "definitions": "The barrier for holes is the channel's valence edge less the insulator's, and that for electrons is the insulator's conduction edge less the channel's. By our own rule, the glass's valence edge passes over one filled level for every 20 anions, which in oxides usually puts it 0.2 to 0.7 eV under the highest, and with nitrogen can put it further. Its conduction edge passes over up to as many empty levels that are spread over fewer than ten atoms.", "run_times": ["r²SCAN and HSE06 on the channel's crystal in our DFT code (4 atoms): 11 s on 16 vCPUs (Intel Xeon).", "melt, quench and vibrations of the glass with PET-MAD, 6 runs (125 atoms): 2,132 to 2,856 s each on 4 vCPUs (AMD EPYC).", "r²SCAN relaxation of the glass in our DFT code, 6 runs (125 atoms): 240 to 621 s each on 16 vCPUs (Intel Xeon).", "levels of the glass in our DFT code, once with HSE06 and twice with dielectric-dependent PBE0, 6 runs (125 atoms): 459 to 2,367 s each on 16 vCPUs (Intel Xeon).", "melt and quench of the insulator on the channel with PET-MAD, 10 runs (312 atoms): 1,367 to 1,935 s each on 16 vCPUs (AMD EPYC).", "r²SCAN relaxation of the stack in our DFT code, 10 runs (402 atoms): 409 to 1,261 s each on 16 vCPUs (Intel Xeon)."]}